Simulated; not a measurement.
{"formula": "La2O2Te", "space_group": "I4/mmm", "property": "the gap in a hybrid that is tuned to an exact condition in this crystal", "method": {"name": "an optimally tuned hybrid, starting from the crystal as relaxed in r²SCAN", "program": "Our DFT code; Quantum ESPRESSO 7.5 and the patched development version 8.0dev_s227 for the tuning; Wannier90 4.0.3", "run_in": "an optimally tuned hybrid with spin–orbit coupling", "in_general": "It is a PBE-based variant of Wing et al.'s hybrid (arXiv:2012.03278). Exact exchange has a share 1/ε∞ at long range. At short range it is tuned until removing an electron from a valence Wannier function costs its level's depth. Elements beyond Ni bring spin–orbit coupling. On 16 simple solids' measured cells, ours missed measured gaps by 0.13 eV on average, 0.4 at worst, allowing for omitted zero-point motion. Quantum ESPRESSO gives the energies, Wannier90 the function, pydefect the images' term and our DFT code the bands. Our own scripts find the share and the function's level and spread, and take spin–orbit coupling and off-mesh edges from a simpler hybrid.", "caveats": ["With r²SCAN's permittivity in place of a hybrid's, this version's gaps lay 0.1 eV under the published method's on average in 16 solids, and 0.3 eV under at most."]}, "notes": ["The crystal as relaxed in r²SCAN was calculated, with no atom moved, in a hybrid based on PBE whose share of exact exchange changes smoothly with the distance between electrons, from one value to another, and is half-way at 1.3 Å. That distance, set by a range parameter of 0.2 per bohr, is held fixed. Quantum ESPRESSO and Wannier90 tuned the share, and our DFT code gave the bands.", "None of the solids behind this hybrid's stated error has an element beyond Ba, so its error here may be larger."], "structure": {"cell": {"a": 4.131, "c": 13.159}, "sites": [["La", "4e", 0, 0, 0.3409], ["O", "4d", 0, 0.5, 0.25], ["Te", "2a", 0, 0, 0]], "relaxed_in": "r²SCAN", "starting_structure": "a measured one from the Crystallography Open Database"}, "values": {"band_gap_by_the_optimally_tuned_hybrid_in_eV": 3.04, "excess_of_the_least_direct_gap_over_the_band_gap_by_the_optimally_tuned_hybrid_in_eV": 0.18, "tuned_share_of_exact_exchange_at_short_range_in_%": 32.2, "spread_of_the_Wannier_function_that_it's_tuned_on_in_Å²": 3.38}, "notes_on_the_results": {"notes": ["At long range the share is 16.2%, the inverse of the electronic permittivity, which by perturbation theory in r²SCAN is 6.18, the mean of the principal values 5.56, 6.49 and 6.49.", "The share at short range was tuned on a Wannier function of the topmost isolated valence bands (9 per formula unit). Of the functions nearest to Te, which make up 94% of the levels near the valence top, it had the highest mean level in a first trial. Its centre is at Te, and its spread is 3.38 Å².", "In exact theory, taking an electron out of the highest filled level costs just that level's depth. A solid's bands are too spread out to show whether a hybrid obeys this, so it is asked of the function. In a cell of 25 atoms, with 0.41 eV added for the hole's periodic images, taking the electron out cost 0.09 eV more than the depth at a share of 26%, and within 0.01 eV of the depth at a share of 32%. A straight line through those gives the tuned share, 32.2%. An error of a tenth in the images' term would move that by 3.0 points.", "Band gap in the tuned hybrid, with spin–orbit coupling: 3.04 eV, indirect, from Γ to a point near k = (0.4, 0.4, 1). The least direct gap is 3.22 eV, at the zone-boundary point k = (0, 0, 1). Without the coupling the band gap is 3.24 eV. Here k is in the reciprocal axes of the conventional cell."]}, "run_times": {"this_calculation": ["Our DFT code, r²SCAN DFPT permittivity and Born charges with their ground state (5 atoms, 147 k-points, further k-points of its own for the field's response): 31 s on 4 vCPUs (AMD EPYC).", "pydefect, image-charge correction: 2 s on 4 vCPUs (Intel Xeon).", "Our DFT code, PBE-based global hybrid single point with band energies (5 atoms, 147 k-points, bands at 6 k-points): 75 s on 16 vCPUs (Intel Xeon).", "Our DFT code, range-separated hybrid single point (5 atoms, 147 k-points): 30 s on 16 vCPUs (Intel Xeon).", "Our DFT code, PBE-based global hybrid+SOC single point with band energies (5 atoms, 147 k-points, bands at 3 k-points): 2.9 min on 16 vCPUs (AMD EPYC)."]}}